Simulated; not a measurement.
{"material": "amorphous Zr₃₀Cu₂₀Ni₂₀Nb₁₅Ti₁₅", "nominal_atomic_percent": {"Cu": 20.0, "Nb": 15.0, "Ni": 20.0, "Ti": 15.0, "Zr": 30.0}, "how_its_cells_were_made": "The learned potential PET-MAD-S 1.6 cooled 6 melts of about 100 atoms (starting temperature 1700 to 2100 K) at 13 to 17 K/ps, with its pressure corrected to DFT's, to 45% of their starting temperature, and then to 300 K in a few ps. VASP, in r²SCAN at one k-point, without spin, then relaxed each glass's atoms and volume at 0 K. So fast a quench leaves more disorder than a real glass has, and the composition may really crystallise or unmix.", "cell": "Number 3 of 6. One cell's values scatter about the glass's.", "atoms_in_the_cell": {"Cu": 19, "Nb": 15, "Ni": 20, "Ti": 15, "Zr": 30}, "structure": {"method": "A learned potential's quench, relaxed in r²SCAN by VASP.", "cubic_cell_side_angstrom": 11.82, "positions_angstrom": {"Cu": [[2.46, 4.59, 1.44], [2.92, 3.54, 11.01], [8.8, 11.23, 11.81], [10.64, 3.53, 11.59], [0.23, 5.54, 6.05], [10.71, 10.89, 4.19], [11.31, 11.23, 7.93], [0.81, 2.6, 10.06], [1.19, 11.32, 0.62], [3.12, 6.18, 3.16], [6.96, 8.37, 3.31], [2.73, 1.16, 11.48], [2.02, 11.4, 7.39], [10.0, 3.71, 2.5], [7.46, 7.34, 1.09], [11.81, 4.79, 1.51], [6.18, 3.96, 3.4], [10.84, 0.91, 11.34], [9.2, 1.7, 1.33]], "Nb": [[5.68, 8.97, 9.17], [8.77, 2.84, 7.34], [3.12, 1.7, 6.15], [6.2, 6.98, 7.71], [4.29, 11.13, 0.59], [3.02, 0.25, 2.58], [0.69, 7.06, 8.19], [0.91, 7.19, 1.77], [10.06, 0.81, 6.06], [8.84, 6.33, 8.16], [5.44, 2.71, 6.96], [1.06, 9.82, 2.89], [8.16, 7.77, 5.7], [1.43, 7.6, 4.61], [10.98, 7.37, 10.21]], "Ni": [[10.94, 5.8, 3.72], [2.55, 2.6, 3.49], [5.49, 10.63, 3.15], [10.76, 10.29, 10.27], [2.67, 5.79, 5.66], [9.33, 10.1, 6.07], [8.96, 9.22, 1.69], [10.68, 7.49, 6.13], [4.97, 4.86, 11.44], [4.62, 5.21, 7.01], [7.76, 9.27, 7.83], [9.61, 5.35, 5.83], [0.94, 9.45, 8.83], [1.43, 3.45, 5.62], [6.77, 1.51, 8.71], [10.43, 1.43, 3.42], [10.63, 1.58, 8.95], [3.17, 6.69, 0.47], [4.45, 4.04, 9.15], [8.92, 4.93, 10.29]], "Ti": [[11.04, 9.11, 0.56], [6.73, 6.31, 10.68], [10.75, 11.49, 1.76], [6.84, 4.31, 8.89], [6.74, 0.86, 1.35], [4.92, 8.38, 11.67], [1.2, 4.7, 3.67], [0.64, 1.78, 7.46], [0.87, 11.81, 9.94], [7.51, 0.46, 6.26], [3.21, 1.76, 9.0], [10.19, 8.87, 8.1], [4.04, 4.07, 4.7], [10.82, 3.39, 5.2], [6.75, 9.8, 1.18]], "Zr": [[1.02, 5.35, 10.92], [8.79, 11.47, 8.77], [8.15, 11.09, 3.57], [4.99, 11.62, 7.47], [3.8, 8.75, 2.44], [2.25, 4.42, 7.86], [10.94, 4.31, 8.54], [7.1, 4.82, 5.95], [7.46, 3.89, 0.88], [5.08, 6.96, 4.85], [5.47, 2.27, 10.85], [3.29, 10.52, 9.54], [9.77, 6.15, 0.65], [3.22, 8.18, 7.11], [5.37, 6.0, 1.84], [8.59, 2.24, 10.47], [8.3, 5.84, 3.38], [6.26, 11.3, 10.5], [6.1, 9.64, 5.69], [4.34, 2.79, 1.65], [3.2, 10.42, 4.98], [1.86, 8.81, 11.38], [5.36, 1.08, 4.34], [8.41, 8.71, 10.58], [0.82, 0.89, 4.49], [0.37, 9.67, 6.06], [0.75, 2.25, 1.35], [10.37, 8.32, 3.6], [3.76, 6.56, 9.68], [8.19, 2.43, 4.16]]}}, "density": {"method": "The volume that VASP's r²SCAN gave after the learned potential's quench.", "known_error": "Against 31 measured amorphous metals it was 3% high on average, and its root-mean-square error in a change was 9%.", "g_per_cm3": 7.27}, "resistivity": {"method": "Calculated by the Kubo–Greenwood formula, in r²SCAN without spin, by our plane-wave PAW DFT code, at 500 eV on a shifted 3×3×3 mesh. The formula's delta function is broadened to a half-width of 0.1 eV at 1/e of its height. The conductivity is averaged over the axes. The structure is VASP's relaxed one, with no thermal motion, so the temperature enters only by the Fermi function. Spin–orbit coupling, localisation beyond the cell, and a real sample's impurities, voids and surfaces are left out.", "known_error": "It narrowly missed our bar on 93 measured amorphous metals with under 40% of Mn, Fe and Co. It was about 10% low on average, and the root-mean-square error of the logarithm was 26% (32% among films), against 53% for one constant. By a split made afterwards, the 71 that are based on transition metals give 21% against 28%, with 83% of clearly different pairs in the right order, where our bar is 85%. All ten that measure over 300 µΩ cm came out at 0.4 to 0.7 of that. Only one of the 93 held nitrogen, and none was a boride or phosphide of an early transition metal.", "cautions": ["Some of these results are doubtful; see the notes after them."], "at_300_k_microohm_cm": 169.0, "at_other_broadenings_microohm_cm": {"0.05 eV": 180.0, "0.2 eV": 162.0, "0.4 eV": 151.0}, "notes_on_the_results": {"cautions": ["In this cell, the program found no broadening at which the conductivity is level at 300 K.", "Among the checked alloys that were calculated at 100 to 200 µΩ cm, one constant did as well as this method (22%), so a small difference from another such alloy may not be real."]}}, "density_of_states": {"method": "Our sums over the same levels, in r²SCAN without spin, by our plane-wave PAW DFT code, each broadened by exp(−x²/s²) with s = 0.15 eV, and counting both spins.", "known_error": "It wasn't checked against measurements. A measured Sommerfeld coefficient is larger than the bare one, by the electrons' coupling to vibrations and spins.", "at_the_fermi_level_per_ev_and_atom": 0.89}, "run_times": ["r²SCAN ground state and Kubo–Greenwood sums in our DFT code (99 atoms): 379 s on 16 vCPUs (AMD EPYC)."]}